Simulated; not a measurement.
{"property": "XPS core-level shifts at a defect", "host": "wurtzite AlN", "formula": "AlN", "space_group": "P6_3mc", "defect": "Ca on a site of Al next to Hf on a site of Al", "symbol": "Ca_Al–Hf_Al(0)", "charge": 0, "series": ["Core-level shifts of Ca in wurtzite AlN", "Core-level shifts of Hf in wurtzite AlN", "Core-level shifts of the host's atoms around a guest on a site of Al next to Hf on a site of Al in wurtzite AlN"], "method": "Every value is calculated by DFT, and not measured, in the plane-wave PAW program VASP 6.6.1. The cell has 160 sites, on a lattice from r²SCAN in our DFT code, with one mean-value k-point, a cutoff of 410 eV and the PAW files Al_GW, Ca_sv, Hf_sv_GW and N. The start is the lowest state of this charge in an earlier search of many sites, shapes and spins, in r²SCAN and HSE06. Its relaxation is in the meta-GGA r²SCAN, as a closed shell. That state's bonds, charges and core levels are used to choose at most three atoms, within 5.5 Å of the defect. On that structure, r²SCAN, the screened hybrid HSE06 and the GGA PBEsol give each one's binding energy as the difference of two total energies (ΔSCF), without and with a whole core hole. Its electron leaves the cell, the valence electrons relax, and the atoms and the other core electrons are held. The hole has no spin, and there is no spin–orbit coupling. Such an energy holds a constant of the PAW file, so only its shift is given, from a reference in the same supercell. Our own code aligns each cell with the perfect one by its far atoms' core levels, and takes out the potential of a charged defect's images, as Kumagai and Oba's point charges (Phys. Rev. B 89, 195205) in the crystal's calculated static permittivity. Bader charges are from critic2, with the smooth valence density summed in the whole density's basins, so they can differ from all-electron ones. The warm-ups start from neutral atoms' density, which in a charged cell draws a harmless warning from VASP's mixer (BRMIX).", "definitions": "A positive shift is to a higher binding energy. It's that between two peaks of one sample, with one Fermi level, in the limit of few defects. A defect that moves the Fermi level also moves all the peaks together, which isn't counted. A charged defect's own potential is counted, with no screening by free carriers or by a nearby defect of the other sign. The initial-state part is from the Kohn–Sham core level in the ground state, and the screening part is the rest, which is negative where the electrons screen the hole better than at the reference. The final state is the one that an SCF with a closed shell reached, and there are no satellites, widths or intensities. Few atoms lie beside a dilute defect, so a shift doesn't show that its peak could be seen. A small v is a vacancy.", "lab_check": "This method missed its lab check, whose mark was a mean miss of 25%. On 36 shifts of a host's atom with one or two known bonds changed, r²SCAN's mean miss was 0.63 eV, or 56% of the measured shifts' mean size (59% in HSE06 and 52% in PBEsol). Of the 34 that were measured at 0.3 eV or more, it gave 33 the right sign and 1 almost no shift, but it gave the smaller shift of Si–H in silicon the wrong sign. All are lines of O, C, Si, Ge or As, so no metal's line was checked, and none was measured at a lone defect in a bulk crystal. They are of the same bond at a surface, at an interface or in a film, where its strain, screening and charge differ. Our shift was too large in 13 of the 14 where our defect was charged (mostly O–H), and too small in 15 of the 22 where it was neutral. On 6 shifts between two forms of a guest, mostly in heavily doped or implanted samples, r²SCAN's mean miss was 2.55 eV (89%), with every sign right. Most of that miss is from two shifts in SiO₂ between forms of opposite charge, which it made about 2.5 times too large.", "known_error": "In our tests in r²SCAN, a cell about twice as large moved 35 shifts at 16 charged defects by a mean 0.02 eV (1.5% of their mean size) and at most 0.08, and 12 shifts at 6 neutral ones by a mean 0.04 eV (6%) and at most 0.15, at a deep defect in silicon. A cutoff of 600 eV with harder PAW files for the light elements moved 20 shifts by a mean 0.01 eV (0.7%). Like atoms' core levels in the perfect cells differ by up to 0.04 eV, and mostly by under 0.01, so a shift of under 0.1 eV means little. Searching 61 defects again, with three times the random moves, found a lower state at 7 of their 183 stable charges (4%).", "notes": ["In our tests on a few gas molecules, this PAW file for Hf, with its frozen core, made Hf 4f shifts from the HfO₂ molecule's line about 0.3 eV (19%) larger than all-electron ΔSCF's in PySCF."], "lines": [{"line": "Ca 2p", "atom": "Ca1", "which": "the defect's own Ca", "neighbours_in_r²SCAN": "4 N at 2.19 to 2.23 Å", "Bader_charge_in_r²SCAN_e": 1.39, "against": "the line of Ca_Al(-1) in the same crystal", "shift_eV": {"r²SCAN": 0.64, "HSE06": 0.64, "PBEsol": 0.62}, "agreement_between_methods": "The three methods agree on the sign. They span 0.02 eV, or 3% of their mean size.", "parts_in_r²SCAN_eV": {"initial_state": 0.66, "screening": -0.02}, "alignment_and_images_included_in_r²SCAN_eV": 0.48, "reference_sites_in_r²SCAN": [{"neighbours": "4 N at 2.19 to 2.25 Å", "Bader_charge_e": 1.39}]}, {"line": "Hf 4f", "atom": "Hf2", "which": "the defect's own Hf", "neighbours_in_r²SCAN": "5 N at 1.98 to 2.84 Å", "Bader_charge_in_r²SCAN_e": 2.21, "against": "the line of Hf_Al(+1) in the same crystal", "shift_eV": {"r²SCAN": -0.77, "HSE06": -0.77, "PBEsol": -0.75}, "agreement_between_methods": "The three methods agree on the sign. They span 0.02 eV, or 3% of their mean size.", "parts_in_r²SCAN_eV": {"initial_state": -0.75, "screening": -0.02}, "alignment_and_images_included_in_r²SCAN_eV": -0.4, "reference_sites_in_r²SCAN": [{"neighbours": "5 N at 2.02 to 2.92 Å", "Bader_charge_e": 2.23}]}, {"line": "N 1s", "atom": "N3", "which": "the N whose bonds the defect changes most, or one of several such, which is on or near a site of its own, 2.0 Å from the nearest part of the defect", "neighbours_in_r²SCAN": "2 Al at 1.85 Å, 1 Hf at 1.98 Å and 1 Ca at 2.23 Å", "Bader_charge_in_r²SCAN_e": -2.05, "against": "the line of N in the perfect crystal", "shift_eV": {"r²SCAN": -0.49, "HSE06": -0.47, "PBEsol": -0.43}, "agreement_between_methods": "The three methods agree on the sign. They span 0.06 eV, or 13% of their mean size.", "parts_in_r²SCAN_eV": {"initial_state": -0.23, "screening": -0.26}, "alignment_and_images_included_in_r²SCAN_eV": 0.09, "reference_sites_in_r²SCAN": [{"neighbours": "4 Al at 1.89 to 1.90 Å", "Bader_charge_e": -2.4}]}], "structure_in_r²SCAN": {"shape": "One Ca lies on a 4-fold site of Al, with 4 N at 2.19 to 2.23 Å. One Hf lies on a 4-fold site of Al, with 5 N at 1.98 to 2.84 Å. Those two atoms are 3.24 Å apart.", "largest_force_eV_per_Å": 0.03, "triplet_above_the_closed_shell_at_this_structure_and_k_point_eV": 4.87, "nearest_and_most_shifted_atoms": {"columns": "atom, x, y and z (Å from the defect's middle), Bader charge (e), and initial-state shift (eV; Al 2p, Ca 2p, Hf 4f and N 1s) from its own site in the perfect crystal, or for one of the defect's own atoms from its reference", "rows": ["Ca1 -0.809 -0.473 1.323 +1.39 +0.66", "Hf2 0.809 0.473 -1.323 +2.21 -0.75", "N3 1.024 0.597 0.645 -2.05 -0.23", "N4 2.484 -0.545 -1.844 -2.19 +0.29", "N5 0.774 2.436 -1.844 -2.19 +0.29", "N6 -0.922 -0.535 -1.762 -2.21 +0.44", "N7 -2.588 0.597 0.621 -2.31 -0.99", "N8 -0.785 -2.552 0.617 -2.31 -0.98", "N9 -0.782 -0.452 3.544 -2.32 -0.78", "N10 0.767 0.448 -4.157 -2.39 +0.70", "Al11 0.772 2.317 -3.735 +2.40 +0.24", "Al12 -0.841 -0.484 -3.687 +2.39 +0.36", "Al13 2.382 -0.491 -3.736 +2.40 +0.23", "Al14 -0.779 -2.264 3.873 +2.40 -0.21", "Al15 -2.348 0.462 3.871 +2.39 -0.24", "Al16 -3.939 -0.424 1.306 +2.40 -0.31", "Al17 0.768 0.449 -6.124 +2.40 +0.38"]}, "references": {"Ca_Al(-1)": "One Ca lies on a 4-fold site of Al, with 4 N at 2.19 to 2.25 Å.", "Hf_Al(+1)": "One Hf lies on a 4-fold site of Al, with 5 N at 2.02 to 2.92 Å."}, "primitive_cell_Å": ["3.1071 0.0000 0.0000", "-1.5536 2.6908 0.0000", "0.0000 0.0000 4.9789"], "supercell_matrix": [[-4, 0, 0], [1, -2, 2], [2, 5, 0]], "nearest_image_Å": 12.4}, "run_times": ["r²SCAN relaxation in VASP, with core levels and a triplet's single point, 3 runs (160 atoms): 607 to 933 s each on 16 vCPUs (AMD EPYC, Intel Xeon).", "r²SCAN relaxation of the perfect cell in VASP, with core levels (160 atoms): 205 s on 16 vCPUs (AMD EPYC).", "r²SCAN single point in VASP, and its Bader charges in critic2, 4 runs (160 atoms): 173 to 245 s each on 16 vCPUs (AMD EPYC).", "r²SCAN single points without a core hole and with each, in VASP, from a semilocal warm-up, 4 runs (160 atoms): 305 to 910 s each on 16 vCPUs (AMD EPYC, Intel Xeon).", "HSE06 single point without a core hole, in VASP, from a semilocal warm-up, 4 runs (160 atoms): 560 to 703 s each on 16 vCPUs (AMD EPYC, Intel Xeon).", "HSE06 single point with a core hole, in VASP, from a semilocal warm-up, 6 runs (160 atoms): 400 to 740 s each on 16 vCPUs (AMD EPYC, Intel Xeon).", "PBEsol single points without a core hole and with each, in VASP, from a semilocal warm-up, 4 runs (160 atoms): 100 to 475 s each on 16 vCPUs (AMD EPYC, Intel Xeon).", "PBEsol single point without a core hole, in VASP, from a semilocal warm-up (160 atoms): 59 s on 16 vCPUs (Intel Xeon)."]}